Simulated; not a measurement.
{"fragment": "RuCp2", "formula": "RuC10H10", "covered_by": "CO*, 6 in the cell, or 3.8 a nm²", "abbreviations": {"Cp": "cyclopentadienyl, C5H5"}, "face": "Ru(0001)", "about": "Part of a network of reactions for the thermal atomic layer deposition of Ru on itself. The slab was cut from the crystal at rev-vdW-DF2's lattice (a = 2.711, c = 4.276 Å), and is 6.4 Å thick, with its lowest 50% of atoms held. In rev-vdW-DF2's tests of this slab with Cl, CO and an adatom, a finer k-mesh than the energies' moved an energy of adsorption by up to 0.01 eV (0.5%), a wider cell (where the site was the same) by 0.01 eV (0.6%), and more held layers by 0.07 eV (3.3%), where the percentages are of those energies' mean size.", "method": "Plane-wave PAW DFT in our DFT code. rev-vdW-DF2 made the structures and vibrations, from starts that learned potentials proposed, and r²SCAN+rVV10, optB88-vdW and RPBE are single points on those structures. optB88-vdW is close kin to rev-vdW-DF2, so their agreement shows little. RPBE has no dispersion, so it binds large fragments too weakly, to the slab and to each other. A star marks what is adsorbed. Energies are electronic, with no zero-point energy unless they say so. PET-MAD ran with D3 dispersion. The slab is Ru100, with its lowest 50 atoms held, in a cell of 1.59 nm² by 27.5 Å, with a dipole correction. Its k-mesh is 2×2 shifted for structures and 3×3 shifted for energies, which are extrapolated from a Gaussian smearing of 0.2 eV. Each energy had a search for lower electronic states. rev-vdW-DF2's also tested for a magnet, and the other methods have spin only where it found one. In a bond or a structure the slab's atoms are marked (s) and the layer's (l), and z is from the slab's highest atom under the layer alone. Atoms count as bonded within 1.22 times the sum of their covalent radii plus 0.1 Å, and hollows of different stacking aren't told apart. Wavenumbers are with the slab held still, so by the reduced mass the stretch of a bond to one of its atoms is too low, by up to about half where that atom is much the lighter. The layer is held still too, so the stretch of a heavy atom's bond to one of its light atoms can be several times too low. The layer's copies are spectators, and whatever the equation names is added to them. Every structure has that same count, which stay whole on the slab but are arranged anew, and its energy is taken against the layer alone, as its own search arranged it, which needn't be the lowest way. What is added can squeeze the spectators into the rest of a small cell, which can cost more than on a wide face at this coverage. Only a metal atom that is added, bare or in a complex, may bond to spectators, and not if one of its ligands is their like. Any other bond to one counts as another species, and so as another step. Whether such a layer would form, or last at a process's temperature, isn't tested here.", "the_layer_alone_in_rev-vdW-DF2": {"copies_by_their_bonds": {"C to 1 Ru": 6}}, "known_errors": ["Against 9 binding energies of H, O and small molecules on Ru, Rh and Ir, derived from measurements, the mean absolute error was 0.33 eV (29% of the mean size) in rev-vdW-DF2, 0.49 (43%) in r²SCAN+rVV10, 0.33 (29%) in optB88-vdW and 0.29 (25%) in RPBE. In rev-vdW-DF2, all of them were too strong. RPBE's error is mostly that of NH₃ and two alkanes, which it binds too weakly or not at all. In rev-vdW-DF2, 7 differences between them of over 0.2 eV (0.61 on average) were 25% off, and 100% had the right sign. So rev-vdW-DF2 missed our pass mark (0.2 eV and 25%, with differences under 50% off and 85% right in sign). Trends between faces are barely tested. No measured case had a halogen, a precursor or a large ligand, or was on Mo or a compound.", "In all 26 whole reactions that were checked against tabulated enthalpies (of metal halides, carbonyls and RuO₄), all four methods put the way from the gaseous precursor to the film too far uphill, by a mean 1.6 to 1.9 eV a molecule (47% to 57% of the mean size). Their spread doesn't show this error, and how it's shared among the steps is unknown.", "That check is of clean faces. Among spectators only two values were checked, water's binding among O on Ru and CO's barrier to burning among O on Rh (with 0.44 of a layer, against the measured 0.5), and the mean absolute error was 0.18 eV (20% of the mean size) in rev-vdW-DF2, 0.33 (37%) in r²SCAN+rVV10, 0.18 (21%) in optB88-vdW and 0.27 (30%) in RPBE. These are too few for a pass.", "A lower arrangement may exist. A fragment that is no step's reactant has seldom had such a start.", "Of 161 random states and tops on covered faces, a search twice as long from another seed found one lower by over 0.1 eV for 29 (18%), by 1.12 eV at most, and only a higher one for 25. It found one for 1 of the 2 that had none.", "In 14 random cases with no spin in the narrower cells, VASP's r²SCAN+rVV10 gave the saddles' heights over their two ends within 0.008 eV of this program's on average (1.0% of their mean size), and 0.04 eV at worst."], "search": "The learned potential PET-MAD relaxed 56 starts, and then 32 changes to the lowest. The starts brought the free molecule down onto the layer or into a hole in it, or took its poses from the clean face, so a lower form may lie behind a barrier. Another learned potential relaxed the lowest again. DFT relaxed 5 of the proposed structures.", "reaction": "RuCp2(g) → RuCp2*", "its_energy_eV": {"covered": {"rev-vdW-DF2": -1.45, "r²SCAN+rVV10": -1.79, "optB88-vdW": -1.45, "RPBE": 0.42, "range": "2.21 eV, 173% of their mean size (0.34 eV without RPBE)", "signs": "differ, but only by RPBE's"}, "clean": {"rev-vdW-DF2": -1.12, "r²SCAN+rVV10": -1.43, "optB88-vdW": -1.06, "RPBE": 0.53}}, "rise_from_the_clean_face_eV": {"rev-vdW-DF2": -0.33, "r²SCAN+rVV10": -0.35, "optB88-vdW": -0.38, "RPBE": -0.11, "range": "0.27 eV, 92% of their mean size (0.05 eV without RPBE)", "signs": "agree"}, "in_rev-vdW-DF2": {"bonded": "C to 1 Ru (×4)", "bonded_on_the_clean_face": "C to 1 Ru (×3)", "bonds_to_the_slab_Å": {"C12–Ru(s)": [2.47], "C14–Ru(s)": [2.46], "C16–Ru(s)": [2.36], "C20–Ru(s)": [2.35]}, "own_bonds_Å": {"Ru1–C2": 2.17, "Ru1–C4": 2.17, "C2–C4": 1.43, "Ru1–C6": 2.18, "C4–C6": 1.44, "Ru1–C8": 2.18, "C6–C8": 1.43, "Ru1–C10": 2.18, "C2–C10": 1.43, "C8–C10": 1.44, "Ru1–C12": 2.22, "Ru1–C14": 2.22, "C12–C14": 1.46, "Ru1–C16": 2.2, "C14–C16": 1.47, "Ru1–C18": 2.2, "C16–C18": 1.47, "Ru1–C20": 2.2, "C12–C20": 1.47, "C18–C20": 1.47}, "bader_charge_e": 0.18, "bader_charges_e": {"Ru1": 0.65, "C2": -0.09, "C4": -0.09, "C6": -0.09, "C8": -0.09, "C10": -0.1, "C12": -0.18, "C14": -0.18, "C16": -0.2, "C18": -0.17, "C20": -0.2}, "work_function_eV": {"the_layer_alone": 5.92, "with_it": 4.64}, "wavenumbers_cm-1": "30 31 40 74 78 91 97 169 173 314 356 370 395 417 423 492 492 580 581 712 713 757 758 766 807 810 822 824 830 836 840 893 896 923 929 980 989 992 1000 1006 1042 1043 1100 1202 1242 1243 1248 1312 1318 1343 1344 1398 1400 3075 3117 3123 3127 3131 3132 3135 3145 3146 3155", "to_the_nearest_spectators_Å": ["H21–C(l) 2.71", "H17–C(l) 2.73", "H15–C(l) 3.25"], "structure_Å": "Ru1 0.00 0.00 4.02; C2 1.00 -0.80 5.77; H3 1.89 -1.43 5.71; C4 -0.35 -1.27 5.74; H5 -0.67 -2.31 5.66; C6 -1.21 -0.13 5.82; H7 -2.30 -0.15 5.81; C8 -0.39 1.04 5.89; H9 -0.75 2.07 5.94; C10 0.98 0.63 5.86; H11 1.85 1.28 5.89; C12 0.74 1.10 2.23; H13 1.37 1.96 2.46; C14 -0.73 1.11 2.24; H15 -1.35 1.97 2.46; C16 -1.19 -0.28 2.20; H17 -2.21 -0.60 2.43; C18 -0.01 -1.15 2.14; H19 -0.01 -2.23 2.29; C20 1.19 -0.29 2.19; H21 2.19 -0.63 2.42; Ru(s) 0.00 1.60 -0.07; Ru(s) -1.36 -0.75 -0.11; Ru(s) 1.36 -0.76 -0.11; C(l) 2.75 -3.22 1.88; C(l) -2.74 -3.22 1.87; C(l) -3.93 3.87 1.89"}, "run_times": ["a search for a fragment's layers with the learned potential PET-MAD (162 atoms): 6,387 s on 16 vCPUs (Intel Xeon).", "anneals by molecular dynamics, and relaxations with a learned potential, and not DFT (112 atoms): 91 s on one shared H100.", "relaxations with a learned potential, and not DFT, 2 runs (112 to 133 atoms): 1 to 3 s each on one shared H100.", "rev-vdW-DF2 relaxation of a slab in our DFT code, 9 runs (112 to 133 atoms): 231 to 2,326 s each on 16 vCPUs (AMD EPYC, Intel Xeon).", "rev-vdW-DF2 single point on a slab in our DFT code, with a search for lower electronic states, 5 runs (112 to 133 atoms): 101 to 1,570 s each on 16 vCPUs (AMD EPYC, Intel Xeon).", "a search for a fragment's poses with the learned potential PET-MAD (121 atoms): 428 s on 16 vCPUs (AMD EPYC).", "a search for a fragment's poses among spectators with the learned potential PET-MAD (133 atoms): 555 s on 16 vCPUs (AMD EPYC).", "r²SCAN+rVV10 single point on a slab in our DFT code, with a search for lower electronic states, 2 runs (112 to 133 atoms): 564 to 650 s each on 16 vCPUs (Intel Xeon).", "optB88-vdW single point on a slab in our DFT code, with a search for lower electronic states, 2 runs (112 to 133 atoms): 150 to 188 s each on 16 vCPUs (AMD EPYC, Intel Xeon).", "RPBE single point on a slab in our DFT code, with a search for lower electronic states, 2 runs (112 to 133 atoms): 74 to 144 s each on 16 vCPUs (AMD EPYC, Intel Xeon).", "rev-vdW-DF2 force constants of an adsorbate by finite differences in our DFT code, 4 runs (133 atoms): 1,206 to 3,227 s each on 16 vCPUs (AMD EPYC, Intel Xeon)."]}